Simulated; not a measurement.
{"formula": "Rb3V2F7", "space_group": "I4/mmm", "property": "altermagnetism and spin splitting", "method": {"name": "r²SCAN+U (U = 1 eV on V)", "program": "dft", "known_error": "Its classing of a given order agreed with a second analysis for all 137 antiferromagnets in our tests, so it is as sure as the calculated order and structure."}, "notes": ["The remaining notes are on the crystal's structure and ground state.", "In our tests on five chlorides and bromides, the gap in r²SCAN with a U was up to 1.5 eV too narrow. We have tested no fluoride, whose gap may be several eV too narrow.", "r²SCAN+U can choose the wrong magnetic order, or give one to a crystal that really has none."], "values": {"is_altermagnet": false, "largest_spin_moment_within_a_sphere_μB": 2.26}, "structure": {"cell": {"a": 4.183, "c": 22.191}, "sites": [["Rb", "2a", 0, 0, 0], ["Rb", "4e", 0, 0, 0.1853], ["V", "4e", 0, 0, 0.4051], ["F", "2b", 0, 0, 0.5], ["F", "4e", 0, 0, 0.3115], ["F", "8g", 0, 0.5, 0.0944]], "relaxed_in": "r²SCAN+U (U = 1 eV on V)", "starting_structure": "a calculated one from the Alexandria database"}, "ground_state": {"method": "r²SCAN+U", "program": "dft", "energy_above_hull_meV_per_atom": 0, "magnetic_order": "antiferromagnetic"}, "notes_on_the_results": {"notes": ["In the calculated order, spins are opposed in all of the V–V pairs at 4.18 Å and in all at 4.21 Å. The real crystal's pattern can be another.", "It isn't an altermagnet, since a translation takes one spin's atoms to the other's, which makes the two spins' bands the same at every k-point. None of the orders that were searched is one."]}}